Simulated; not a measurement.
{"formula": "InSnCl3", "space_group": "R-3", "property": "band gap", "method": {"name": "HSE06, without phonons or spin–orbit coupling, but for the values that name the coupling", "program": "dft", "known_error": "In our tests on 31 oxides and halides of Zn, Cd, Ga, In, Ge, Sn or Sb, HSE06's gap was nearly always narrower than the measured one, by 0.55 eV on average."}, "notes": ["HSE06's band edges were sought on its k-mesh, at points where the ground state's bands lie at or near their edges, and where its own levels pointed to a narrower gap. So a place that symmetry doesn't fix is usually taken from those bands, and is only rough.", "The change that spin–orbit coupling makes to the gap is from HSE06 made self-consistent with it.", "If this is a halide perovskite, its gap with the coupling is far too narrow: in our tests by 0.5 eV with germanium, and in static cubic cells by 1.1 to 2.1 with tin and 1.5 with lead.", "Coordinates of k are in the reciprocal axes of the conventional cell."], "caution": "The crystal's structure or ground state is in some doubt; see the notes after the results.", "structure": {"cell": {"a": 8.148, "c": 15.81}, "sites": [["In", "6c", 0, 0, 0.1074], ["Sn", "6c", 0, 0, 0.3553], ["Cl", "18f", 0.001, 0.2497, 0.2528]], "relaxed_in": "r²SCAN+rVV10", "starting_structure": "a calculated one from the Materials Project"}, "values": {"band_gap_eV": 3.36, "gap_type": "indirect", "valence_top_at": "near k = (0, 0.33, 0.24)", "conduction_bottom_at": "near k = (0.08, 0.54, 0.51)", "least_direct_gap_eV": 3.39, "least_direct_gap_at": "near k = (0.03, 0.56, 0.53)", "band_gap_with_spin_orbit_eV": 3.33, "least_direct_gap_with_spin_orbit_eV": 3.36}, "ground_state": {"method": "r²SCAN+rVV10", "program": "dft", "energy_above_hull_meV_per_atom": 60, "band_gap_eV": 2.86, "band_gap_with_spin_orbit_eV": 2.83, "magnetic_order": "none"}, "notes_on_the_results": {"notes": ["At their nearest, the two edges' k-points lie 0.26 Å⁻¹ apart.", "The remaining notes are on the crystal's structure and ground state.", "The crystal's relaxation moved far from the starting structure.", "The crystal's strongest bonds, judged by their lengths, formed layers before its relaxation, and now form a three-dimensional network.", "Another structure of this formula, one from the Materials Project in space group Fmm2, lies 13 meV per atom below the crystal."]}, "run_times": {"this_property": ["HSE06 single point with band energies, 2 runs (10 atoms): 17 s (3×3×3 k-mesh, bands at 3 k-points) and 18 s (50 k-points, bands at 5 k-points) on 16 vCPUs (AMD EPYC).", "HSE06+SOC single point with band energies (10 atoms, 3×3×3 k-mesh, bands at 3 k-points): 1.7 min on 16 vCPUs (AMD EPYC).", "Together these used 37 vCPU-minutes."]}}